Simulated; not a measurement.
{"formula": "NpSeI", "space_group": "Pmmn", "property": "effective masses", "method": {"name": "r²SCAN+rVV10 without spin–orbit coupling or phonons, as the bare bands' conductivity masses, averaged over each edge's carriers at 300 K", "program": "The DFT code and BoltzTraP2 26.3.1", "known_error": "We have no test on magnets or on f bands, whose masses depend strongly on the functional."}, "notes": ["The layers lie in the ab plane.", "A carrier's mass is the harmonic mean over directions.", "The distance to the next band is the least at one k-point, among the states within 0.1 eV of the edge.", "The moments are held in their order, which a real crystal may have lost at 300 K. Another order, even of nearly the same energy, can halve or double a heavy mass.", "Values are capped at 50 mₑ. A heavier mass is only rough, and the interpolation's noise can make it far too light.", "In reality an actinide's 5f bands are much changed by spin–orbit coupling and by correlation, which are left out, so the figures for any edge that is made of them are only a rough guide.", "The remaining notes are on the crystal's structure and ground state.", "A partly filled 5f shell has several states in r²SCAN, and a calculation can end in one that is up to 0.1 eV per atom above the lowest, with another gap and another ranking of the magnetic orders.", "The ground state's moments on neptunium are the spins alone, without the orbital moments that spin–orbit coupling brings. The real moments on neptunium, and their order, may be quite different, or they may vanish.", "r²SCAN puts the filled 5f levels of neptunium too high and the empty ones too low, so the real gap may be much wider than r²SCAN's.", "With spin–orbit coupling a gap in r²SCAN+rVV10 is usually too narrow, so it needn't be nearer the real one than the gap without.", "r²SCAN+rVV10 can choose the wrong magnetic order, or give one to a crystal that really has none."], "caution": "Some of these results are doubtful; see the notes after them.", "structure": {"origin_choice": 2, "cell": {"a": 4.443, "b": 5.764, "c": 8.828}, "sites": [["Np", "2a", 0.25, 0.25, 0.1361], ["Se", "2b", 0.25, 0.75, 0.0842], ["I", "2b", 0.25, 0.75, 0.6159]], "relaxed_in": "r²SCAN+rVV10", "starting_structure": "a calculated one from the Alexandria database"}, "values": {"electron_mass_mₑ": 2.9, "electron_masses_by_direction_mₑ": {"along a": 1.5, "along b": 2.9, "along c": 33}, "electron_mass_within_layers_mₑ": 2.0, "electron_density_of_states_mass_mₑ": 5.1, "effective_density_of_conduction_states_at_300_K_per_cm3": 2.9e+20, "distance_to_the_next_conduction_band_of_its_spin_eV": 0.0, "hole_mass_mₑ": 1.5, "hole_masses_by_direction_mₑ": {"along a": 0.56, "along b": 6.3, "along c": "over 50"}, "hole_mass_within_layers_mₑ": 1.0, "hole_density_of_states_mass_mₑ": 3.8, "effective_density_of_valence_states_at_300_K_per_cm3": 1.8e+20, "distance_to_the_next_valence_band_of_its_spin_eV": 0.0}, "ground_state": {"method": "r²SCAN+rVV10", "program": "dft", "energy_above_hull_meV_per_atom": 40, "magnetic_order": "antiferromagnetic", "kind_of_order_is_decided_in_this_method": false}, "notes_on_the_results": {"notes": ["Holes: 0.56 mₑ along a, 6.32 along b and over 6700 along c, with a harmonic mean of 1.55. Within the layers the mass runs from 0.56 mₑ along a to 6.32 along b, with a harmonic mean of 1.03. Their density-of-states mass, with all bands and valleys, is 3.77 mₑ. At the edge's own wavevector, the next band of its spin lies 0.05 eV lower. Among the states within 0.1 eV of the edge, that vertical distance falls to zero.", "HSE06 puts a band edge in another valley, so the masses may differ from these.", "The gap of these bands, 1.26 eV, is well under HSE06's, 2.26, so their edges may be other states than the real ones, or have other shapes.", "The magnetic cell is twice as large as the crystal's primitive cell. That folds the bands, so the next band can be the same one, brought from another wavevector.", "The remaining notes are on the crystal's structure and ground state.", "Its orders lie further apart than couplings of spins could put them, mostly by their fillings of the 5f orbitals, so the order is in doubt."]}, "run_times": {"this_property": ["r²SCAN+rVV10 single point with band energies, 7 runs (12 atoms, 100 k-points, spin-polarised): from 65 s (bands at 2 k-points) to 3.0 min (bands at 320 k-points) on 16 vCPUs (Intel Xeon), summing to 14 min.", "BoltzTraP2, band interpolation and Boltzmann transport (12 atoms, 24 bands, 430 irreducible k-points): 14 s on 4 vCPUs (Intel Xeon).", "Together these used 3.8 vCPU-hours."]}}